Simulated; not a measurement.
{"formula": "TaCu", "space_group": "Pmmn", "property": "plasma frequency and Fermi velocity", "method": {"name": "r²SCAN", "program": "The DFT code and BoltzTraP2 26.3.1", "known_error": "In our tests on 28 metals, its plasma frequencies missed the measured ones by 13% in the median and were mostly too high, most of all in the magnets Fe and FeSn, at 1.7 and 2.6 times the measured."}, "notes": ["BoltzTraP2 interpolated the bands from 539 irreducible k-points. The sums over the Fermi surface are at 300 K, without spin–orbit coupling. The plasma frequency is Drude's, unscreened. All electrons are taken to have one mean free path λ, which isn't calculated. Correlations that make electrons heavier are left out."], "caution": "The crystal's structure or ground state is in some doubt; see the notes after the results.", "values": {"plasma_frequency_eV": 4.4, "rms_fermi_velocity_1e5_m_per_s": 5.09, "resistivity_times_mean_free_path_1e-16_ohm_m2": 13.7, "lowest_plasma_frequency_eV": 3.44, "highest_plasma_frequency_eV": 4.88, "resistivity_times_mean_free_path_along_best_axis_1e-16_ohm_m2": 10.7, "resistivity_times_mean_free_path_along_worst_axis_1e-16_ohm_m2": 23.2}, "structure": {"origin_choice": 2, "cell": {"a": 2.949, "b": 3.548, "c": 5.734}, "sites": [["Ta", "2a", 0.25, 0.25, 0.1426], ["Cu", "2a", 0.25, 0.25, 0.6073]], "relaxed_in": "r²SCAN", "starting_structure": "a calculated one from the Alexandria database"}, "ground_state": {"method": "r²SCAN", "program": "dft", "energy_above_hull_meV_per_atom": 94, "magnetic_order": "none"}, "notes_on_the_results": {"notes": ["The plasma frequency is 4.88 eV along b, 4.74 along a and 3.44 along c, with a root mean square of 4.40. On their own k-mesh, these sums have 0.43 states per eV and atom at the Fermi level.", "The resistivity times λ is 10.7 × 10⁻¹⁶ Ω m² along b, 12.2 along a and 23.2 along c, with a harmonic mean of 13.7.", "The remaining notes are on the crystal's structure and ground state.", "Another structure of this formula, one from Alexandria in space group P4/nmm, lies 31 meV per atom below the crystal."]}, "run_times": {"this_property": ["r²SCAN single point with band energies, 3 runs (4 atoms, 720 k-points): from 15 s (bands at 320 k-points) to 20 s (bands at 539 k-points) on 4 vCPUs (Intel Xeon), summing to 51 s.", "BoltzTraP2, band interpolation and Boltzmann transport, 2 runs (4 atoms, 4 bands): 6 s (210 irreducible k-points) and 6 s (539 irreducible k-points) on 4 vCPUs (AMD EPYC).", "Together these used 4.2 vCPU-minutes."]}}